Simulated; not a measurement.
{"what": "The passage of one Na atom through monolayer 1H-MoSe₂ with one Mo vacancy.", "series": ["Metals through monolayer 1H-MoSe₂ with one Mo vacancy (the metal changes)", "Na through openings in monolayer 1H-MoSe₂ (the opening changes)", "Na through sheets with one metal vacancy (the sheet changes)"], "method": "Plane-wave PAW DFT in our DFT code, with a smooth cutoff about 450 eV, Gaussian smearing of 0.01 eV, a dipole correction and a search for lower electronic states at each minimum and top. Structures, and every value that names no other method, are from r²SCAN+rVV10 on Γ alone, at its own lattice constant. The values of HSE06+rVV10, rev-vdW-DF2, RPBE are single points at those structures, and not their own minima or saddles. HSE06's rVV10 has our DFT code's own fitted damping. RPBE has no dispersion. Each value under energies includes the change that r²SCAN+rVV10 gave on a Γ-centred 3×3 k-mesh. The periodic cell is neutral, with one guest, and the sheet free-standing, with no substrate, metal film or field. Energies are static, with no zero-point or thermal terms, and with collinear spin and no spin–orbit coupling.", "search": "The learned potential PET-MAD-S 1.6 proposed the structures: it dropped the atom on up to ten spots of each face (or of one, where they're alike) and put it at 16 random places in the sheet, all within 2.5 Å of the defect's middle, and relaxed 2 ways through, of which 1 had its minima relaxed in DFT. The minima and tops given here were then relaxed in r²SCAN+rVV10, with every atom free and the cell fixed, the tops by a climbing elastic band. The atom was also dropped into the widest channel in r²SCAN+rVV10 itself. The path is the lowest over all those hops, which may be joined through copies by symmetry. Hops that looked far lower than the highest weren't climbed. No path was tried on which the atom stays behind in place of one of the sheet's, so a lower route may exist.", "lab_check": "The barriers are unchecked, as we found no measured one for a metal's passage through a known opening. Against related measurements, mostly on supported sheets or bulk crystals, r²SCAN+rVV10 missed two of our marks. Taking a top under the free atom's energy plus 0.3 eV as passable, it gave 4 of 5 reported outcomes (3 of them inferred with DFT's help), but not the only one that was blocked, Au at bilayer silica. For K on graphene it gave a binding 46% (0.46 eV) stronger, and a height just over 7% lower, than those on graphite, against marks of 25% and 7%. It met our marks on 6 bond lengths in graphene's holes (1.2% off on average; 4 are EXAFS fits of N-doped carbon powders) and on adatoms' sites and magnetism (5 of 6 right, but not Co's site).", "known_errors": "The search can miss a lower path or minimum. A second one, with other random starts and twice the effort, moved 5 of 58 random cases' barriers by over 0.1 eV: one down by 0.4 eV (53%), and four up by 8 to 14%. Another learned potential led DFT to a barrier over 0.1 eV lower in 2 of 27 (by 4 to 5%), and to such a deeper minimum in 1 of 28 (by 7% of its binding). Cells about twice as large moved 10 barriers by 0.05 eV on average (1.5% of their mean, but 45% of the smallest), and their binding energies by up to 7%, though the cases that depend most on the k-mesh weren't among them. In 4 cases VASP, on the same structures, differed by up to 0.02 eV in the barrier (at most 8%) and up to 0.13 eV in the binding energy (29% of that one).", "definitions": "A minimum counts if the guest has pulled none of the sheet's atoms from its place and lies within 3.3 Å of the defect's axis, or else only where no other was found. A landing is the lowest such one that an atom dropped from that side relaxed into, which can lie within the sheet, or at which the proposed paths stopped at over 2.2 Å from the middle on that side, if the way from there has the same top. A barrier is the path's top over that landing, so it leaves out the energy to get away again afterwards. The binding energy is the free atom's and the empty sheet's, less that of the deepest minimum that counts, which needn't lie on the path. A height is over the sheet's middle plane, as that lies about the atom. The solid metal is bcc Na.", "empty_sheet": {"cell": "Mo26Se54", "unstrained_lattice_constant_A": 3.304, "faces_are_alike": true, "widest_straight_channel_radius_to_the_nuclei_A": 1.9, "cell_moment_muB": {"r²SCAN+rVV10": 4.0, "HSE06+rVV10": 4.0, "rev-vdW-DF2": 4.0, "RPBE": 4.0}, "highest_filled_and_lowest_empty_level_from_the_upper_vacuum_eV": {"r²SCAN+rVV10": [-5.33, -4.96], "HSE06+rVV10": [-5.62, -4.79]}, "about": "This is the lowest form that was found from starts near the plain cut. One whose atoms have hopped to other sites could be lower.", "largest_move_as_the_opening_relaxed_A": 0.11}, "free_atom_moment_muB": {"r²SCAN+rVV10": 1.0, "HSE06+rVV10": 1.0, "rev-vdW-DF2": 1.0, "RPBE": 1.0}, "outcome": "In r²SCAN+rVV10 the opening holds the atom 1.6 eV more tightly than the perfect sheet does, so getting away costs more than passing.", "energies": {"barrier_from_above_eV": {"r²SCAN+rVV10": 0.91, "HSE06+rVV10": 0.69, "rev-vdW-DF2": 0.94, "RPBE": 0.98}, "binding_energy_eV": {"r²SCAN+rVV10": 2.77, "HSE06+rVV10": 2.79, "rev-vdW-DF2": 2.4, "RPBE": 2.04}, "top_over_the_free_atom_eV": {"r²SCAN+rVV10": -1.69, "HSE06+rVV10": -1.81, "rev-vdW-DF2": -1.41, "RPBE": -1.08}, "top_over_the_deepest_minimum_eV": {"r²SCAN+rVV10": 1.08, "HSE06+rVV10": 0.97, "rev-vdW-DF2": 0.99, "RPBE": 0.96}, "deepest_minimum_over_the_solid_metal_eV": {"r²SCAN+rVV10": -1.64}, "top_over_the_solid_metal_eV": {"r²SCAN+rVV10": -0.56}, "deepest_minimum_over_an_adatom_on_the_perfect_sheet_eV": {"r²SCAN+rVV10": -1.58, "HSE06+rVV10": -1.63, "rev-vdW-DF2": -1.53, "RPBE": -1.5}, "top_over_an_adatom_on_the_perfect_sheet_eV": {"r²SCAN+rVV10": -0.51, "HSE06+rVV10": -0.65, "rev-vdW-DF2": -0.54, "RPBE": -0.54}}, "agreement": {"barrier_from_above": "The 4 functionals span 0.29 eV (32% of r²SCAN+rVV10's value), and agree on the sign.", "binding_energy": "The 4 functionals span 0.75 eV (27% of r²SCAN+rVV10's value), and agree on the sign.", "top_over_the_free_atom": "The 4 functionals span 0.73 eV (43% of r²SCAN+rVV10's value), and agree on the sign."}, "rates": {"about": "log₁₀ of the passages a second of an atom at the upper landing, by Arrhenius's law with an assumed, and not calculated, attempt frequency of 10¹³ per second. It leaves out getting away on the far side, and the atom's leaving by easier ways.", "at_100_C": {"r²SCAN+rVV10": 0.7, "HSE06+rVV10": 3.7, "rev-vdW-DF2": 0.3, "RPBE": -0.2, "spread_in_decades": 3.9}, "at_400_C": {"r²SCAN+rVV10": 6.2, "HSE06+rVV10": 7.8, "rev-vdW-DF2": 6.0, "RPBE": 5.7, "spread_in_decades": 2.2}}, "landing_from_above": {"height_A": 3.58, "nearest_neighbours_A": {"Se": [2.8, 2.8, 2.83]}, "guest_hirshfeld_moment_muB": 0.0, "guest_bader_charge_e": 0.89, "largest_move_of_a_sheet_atom_A": 0.4, "cell_moment_muB": {"r²SCAN+rVV10": 1.0, "HSE06+rVV10": 1.0, "rev-vdW-DF2": 1.0, "RPBE": 1.0}, "highest_filled_and_lowest_empty_level_from_the_upper_vacuum_eV": {"r²SCAN+rVV10": [-4.66, -4.31], "HSE06+rVV10": [-4.94, -4.2]}}, "deepest_minimum": {"height_A": 0.0, "nearest_neighbours_A": {"Se": [2.71, 2.71, 2.73, 2.73, 2.73, 2.73], "Mo": [3.37, 3.38, 3.4, 3.4]}, "guest_hirshfeld_moment_muB": 0.01, "guest_bader_charge_e": 0.81, "largest_move_of_a_sheet_atom_A": 0.35, "cell_moment_muB": {"r²SCAN+rVV10": 1.0, "HSE06+rVV10": 1.0, "rev-vdW-DF2": 1.0, "RPBE": 1.0}, "highest_filled_and_lowest_empty_level_from_the_upper_vacuum_eV": {"r²SCAN+rVV10": [-5.35, -5.12], "HSE06+rVV10": [-5.6, -5.02]}}, "top_of_the_path": {"height_A": 1.87, "nearest_neighbours_A": {"Se": [2.51, 2.51, 2.53]}, "guest_hirshfeld_moment_muB": 0.0, "guest_bader_charge_e": 0.82, "largest_move_of_a_sheet_atom_A": 0.86, "cell_moment_muB": {"r²SCAN+rVV10": 1.0, "HSE06+rVV10": 1.0, "rev-vdW-DF2": 1.0, "RPBE": 1.0}, "highest_filled_and_lowest_empty_level_from_the_upper_vacuum_eV": {"r²SCAN+rVV10": [-5.2, -4.82], "HSE06+rVV10": [-5.46, -4.7]}, "energy_of_bending_the_sheet_alone_eV": 1.38}, "path": {"about": "From above to below, in r²SCAN+rVV10, without the finer mesh. Energies count from the landing from above, and the images' include the smearing's entropy.", "steps": [{"minimum_eV": 0.0, "height_A": 3.58, "nearest_neighbours_A": {"Se": [2.8, 2.8, 2.83]}}, {"hop": "climbed", "top_eV": 0.92, "images_height_A": [3.58, 2.9, 1.87, 1.11, 0.55, 0.24, 0.0], "images_eV": [0.0, 0.38, 0.92, 0.57, 0.11, -0.11, -0.19], "images_cell_moment_muB": [1.0, 1.0, 1.0, 1.0, 1.0, 1.0, 1.0]}, {"minimum_eV": -0.19, "height_A": 0.0, "nearest_neighbours_A": {"Se": [2.71, 2.71, 2.73, 2.73, 2.73, 2.73], "Mo": [3.37, 3.38, 3.4, 3.4]}}, {"hop": "a copy of another by symmetry", "top_eV": 0.92, "images_height_A": [-0.0, -0.24, -0.55, -1.11, -1.87, -2.9, -3.58], "images_eV": [-0.19, -0.11, 0.11, 0.57, 0.92, 0.38, 0.0], "images_cell_moment_muB": [1.0, 1.0, 1.0, 1.0, 1.0, 1.0, 1.0]}, {"minimum_eV": 0.0, "height_A": -3.58, "nearest_neighbours_A": {"Se": [2.8, 2.8, 2.83]}}], "crosses_this_far_from_the_axis_A": 0.0}, "structures": {"about": "Cartesian positions in Å, from r²SCAN+rVV10, of the guest and of 24 of the sheet's atoms about its way.", "cell": [[14.866, 8.583, 0.0], [-14.866, 8.583, 0.0], [0.0, 0.0, 17.0]], "empty": ["Mo 3.31 0.01 0.00", "Se 4.94 -0.96 1.66", "Se 4.94 -0.96 -1.66", "Se -3.25 1.88 1.64", "Se -3.25 1.88 -1.64", "Se 1.57 -0.91 1.59", "Se 1.57 -0.91 -1.59", "Mo -1.61 2.92 0.00", "Se 0.03 1.91 1.59", "Se 0.03 1.91 -1.59", "Mo 1.69 2.92 0.00", "Se 3.31 1.91 1.66", "Se 3.31 1.91 -1.66", "Se 1.66 4.81 1.67", "Se 1.66 4.81 -1.67", "Mo -1.68 -2.93 0.00", "Se 0.00 -3.82 1.66", "Se 0.00 -3.82 -1.66", "Mo 1.65 -2.88 0.00", "Se 3.30 -3.80 1.66", "Se 3.30 -3.80 -1.66", "Mo -3.33 -0.07 0.00", "Se -1.64 -0.98 1.59", "Se -1.64 -0.98 -1.59"], "landing_from_above": ["Na -0.09 -0.05 3.62", "Mo 3.34 0.00 0.14", "Se 5.04 -0.99 1.71", "Se 4.93 -0.94 -1.60", "Se -3.27 1.84 1.60", "Se -3.25 1.91 -1.69", "Se 1.84 -1.06 1.85", "Se 1.55 -0.89 -1.42", "Mo -1.61 2.90 0.03", "Se 0.00 2.12 1.85", "Se 0.00 1.78 -1.42", "Mo 1.67 2.90 0.14", "Se 3.33 1.92 1.76", "Se 3.26 1.88 -1.55", "Se 1.67 4.86 1.71", "Se 1.65 4.74 -1.60", "Mo -1.72 -2.87 -0.11", "Se -0.04 -3.76 1.60", "Se 0.03 -3.76 -1.68", "Mo 1.71 -2.84 0.03", "Se 3.34 -3.85 1.67", "Se 3.33 -3.81 -1.64", "Mo -3.35 -0.06 -0.11", "Se -1.60 -0.92 1.39", "Se -1.86 -1.07 -1.87"], "deepest_minimum": ["Na 0.00 -0.03 0.01", "Mo 3.40 -0.05 0.00", "Se 5.04 -0.98 1.66", "Se 5.04 -0.98 -1.66", "Se -3.28 1.89 1.64", "Se -3.28 1.89 -1.64", "Se 1.85 -1.07 1.71", "Se 1.85 -1.07 -1.71", "Mo -1.64 2.95 0.00", "Se 0.00 2.09 1.70", "Se 0.00 2.09 -1.69", "Mo 1.63 2.95 0.00", "Se 3.28 1.89 1.64", "Se 3.28 1.89 -1.64", "Se 1.67 4.85 1.66", "Se 1.66 4.84 -1.66", "Mo -1.79 -2.89 0.00", "Se 0.00 -3.75 1.62", "Se 0.00 -3.74 -1.62", "Mo 1.79 -2.89 0.00", "Se 3.38 -3.88 1.67", "Se 3.38 -3.88 -1.67", "Mo -3.40 -0.05 0.00", "Se -1.85 -1.07 1.71", "Se -1.85 -1.07 -1.71"], "top_of_the_path": ["Na 0.07 0.05 2.11", "Mo 3.41 -0.04 0.20", "Se 5.16 -1.02 1.70", "Se 4.92 -0.95 -1.61", "Se -3.31 1.88 1.68", "Se -3.20 1.88 -1.59", "Se 2.20 -1.29 2.05", "Se 1.56 -0.91 -1.22", "Mo -1.64 3.00 0.12", "Se -0.02 2.56 2.05", "Se -0.01 1.80 -1.21", "Mo 1.67 2.98 0.20", "Se 3.35 1.93 1.79", "Se 3.21 1.85 -1.50", "Se 1.70 4.98 1.70", "Se 1.64 4.74 -1.61", "Mo -1.77 -2.92 0.02", "Se -0.03 -3.80 1.67", "Se 0.02 -3.71 -1.59", "Mo 1.78 -2.92 0.12", "Se 3.45 -3.96 1.68", "Se 3.33 -3.81 -1.65", "Mo -3.42 -0.07 0.02", "Se -2.10 -1.21 1.82", "Se -1.76 -1.01 -1.57"]}, "run_times": ["relaxation with r²SCAN+rVV10 in our DFT code (3 atoms): 7 s on 8 vCPUs (AMD EPYC).", "starting structures, relaxed by the learned potential PET-MAD-S 1.6 (80 atoms): 45 s on 4 vCPUs (AMD EPYC).", "r²SCAN+rVV10 relaxations in our DFT code, with searches for lower electronic states, 26 runs (80 to 81 atoms): 198 to 1,025 s each on 16 vCPUs (AMD EPYC).", "a search for resting places and paths, by the learned potential PET-MAD-S 1.6 (81 atoms): 215 s on 8 vCPUs (AMD EPYC).", "r²SCAN+rVV10 climbing elastic band in our DFT code, with a search for lower electronic states at its top (81 atoms): 940 s on 16 vCPUs (AMD EPYC).", "single points in our DFT code, with searches for lower electronic states, by r²SCAN+rVV10, rev-vdW-DF2, RPBE, 5 runs (1 to 81 atoms): 30 to 1,484 s each on 16 vCPUs (AMD EPYC, Intel Xeon).", "HSE06+rVV10 single point in our DFT code, started from r²SCAN+rVV10's, with searches for lower electronic states, 5 runs (1 to 81 atoms): 17 to 81 s each on one H200.", "single points in our DFT code, with searches for lower electronic states, by r²SCAN+rVV10 (80 atoms): 597 s on 16 vCPUs (AMD EPYC).", "r²SCAN+rVV10 relaxation of the solid metal in our DFT code (1 atoms): 9 s on 8 vCPUs (AMD EPYC)."]}